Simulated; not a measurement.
{"formula": "Sr2CuO2Br2", "space_group": "I4/mmm", "property": "relaxed structure and ground state", "method": {"name": "r²SCAN0", "program": "dft", "in_general": "The crystal is relaxed with density functional theory in a plane-wave PAW code, using r²SCAN0, a hybrid of r²SCAN with a quarter of exact exchange, with spin. DFT starts from a learned potential's guess (PET-MAD or PET-OMat) where that lies near the starting structure, and from the starting structure too where the guess goes far. A few collinear magnetic orders are tried wherever a moment survives, and the relaxation keeps the starting symmetry unless such an order lowers it. All this is at 0 K, for perfectly ordered crystals, without zero-point energy, spin–orbit coupling, a Hubbard U or long-range dispersion forces. Here r²SCAN relaxes each crystal first and searches its magnetic orders. r²SCAN0 then relaxes it again on a coarser k-mesh, and its energy is corrected to the usual mesh by the change that r²SCAN shows between the two. In HSE06, where we tested it, that leaves an error of about 2 meV per atom in an insulator, and up to 20 in a metal. Where both functionals give a crystal no moments and a gap of over 0.15 eV, and r²SCAN shows that the coarser mesh displaces its structure, that is corrected in the same way."}, "values": {"volume_Å3_per_atom": 20.13, "density_g_per_cm3": 5.08, "formation_energy_eV_per_atom": -2.279, "band_gap_eV": 4.27, "least_direct_gap_eV": 4.91, "magnetic_order": "antiferromagnetic", "net_spin_moment_μB_per_formula_unit": 0.0, "largest_atomic_spin_moment_μB": 0.73}, "structure": {"cell": {"a": 3.967, "c": 17.902}, "sites": [["Sr", "4e", 0, 0, 0.4075], ["Cu", "2a", 0, 0, 0], ["O", "4c", 0, 0.5, 0], ["Br", "4e", 0, 0, 0.172]], "relaxed_in": "r²SCAN0", "starting_structure": "a calculated one from the Materials Project", "before_relaxation": {"space_group": "I4/mmm", "cell": {"a": 3.994, "c": 18.932}, "sites": [["Sr", "4e", 0, 0, 0.4101], ["Cu", "2a", 0, 0, 0], ["O", "4c", 0, 0.5, 0], ["Br", "4e", 0, 0, 0.1679]]}}, "notes_on_the_results": {"notes": ["Relaxed Sr₂CuO₂Br₂: space group I4/mmm, 7 atoms in the primitive cell, 20.13 Å³ per atom, 5.08 g/cm³", "Neighbours: Sr has 4 O at 2.58 Å and 4 Br at 3.15 Å [SrO₄Br₄ square antiprism]. Cu has 4 O at 1.98 Å and 2 Br at 3.08 Å [CuO₄Br₂ octahedron, uneven bonds]. O has 2 Cu at 1.98 Å (180° apart) and 4 Sr at 2.58 Å. Br has 1 Cu at 3.08 Å and 4 Sr at 3.15 Å. The shortest Sr–Cu distance is 3.26 Å, Sr–Sr 3.31 Å and Cu–Cu 3.97 Å.", "The strongest bonds, judged by their lengths, form layers, and the shortest contact between those is Br–Br at 3.96 Å.", "Formation energy: −2.279 eV per atom, from fcc Sr (space group Fm-3m, ferromagnetic in the lowest state that our search found in r²SCAN0, unlike the real metal), fcc Cu (space group Fm-3m), O₂ molecules and solid Br₂ (space group Cmce).", "Magnetism: antiferromagnetic, with no net moment. Spins are opposed in all of the Cu–Cu pairs at 3.97 Å and in none at 5.61 Å. The spins form alternating (110) layers, 2.8 Å apart. The pairs that O bridges at over 140° are Cu–O–Cu at 3.97 Å (180°), all opposed. The moments within atomic spheres, whose radii are about 0.4 of each atom's shortest bond and so grow with it, are Cu ±0.73 μB. r²SCAN searched the magnetic orders from five collinear starts, and its best with opposed spins was then relaxed in r²SCAN0, as were parallel spins. In r²SCAN0 it lies 131 meV per Cu below them. In r²SCAN itself, the best order with opposed spins lies 78 meV per Cu below parallel spins. The parallel state has little or no gap there.", "r²SCAN had relaxed the crystal to 20.32 Å³ per atom.", "Band gap (r²SCAN0): 4.27 eV, indirect. The least direct gap is 4.91 eV. That is in the zone of the magnetic cell, which is twice as large as the crystal's primitive cell and folds its bands. On this structure r²SCAN's gap is 0.58 eV, and its least direct gap is 1.15 eV."]}, "run_times": {"this_calculation": ["r²SCAN single point, 10 runs: from 3 s (7 atoms, 128 k-points, light settings) to 24 s (7 atoms, 64 k-points, spin-polarised) on 4 vCPUs (AMD EPYC), summing to 2.7 min.", "r²SCAN single point, 7 runs (14 atoms, spin-polarised): from 13 s (189 k-points) to 96 s (336 k-points) on 16 vCPUs, summing to 4.2 min.", "r²SCAN relaxation, 5 runs (spin-polarised): from 32 s (7 atoms, 400 k-points, 8 steps) to 3.4 min (7 atoms, 675 k-points, 7 steps) on 16 vCPUs, summing to 8.1 min.", "r²SCAN relaxation, with its SCF unconverged, 3 runs (7 atoms, spin-polarised): from 26 s (400 k-points) to 78 s (675 k-points) on 16 vCPUs (AMD EPYC), summing to 2.5 min.", "r²SCAN0 single point, 7 runs: from 56 s (14 atoms, 24 k-points, spin-polarised) to 9.3 min (7 atoms, 64 k-points) on 16 vCPUs, summing to 26 min.", "PBEsol+U single point, 4 runs: from 2 s (7 atoms, 25 k-points) to 10 s (14 atoms, 15 k-points, spin-polarised) on 4 vCPUs (AMD EPYC), summing to 28 s.", "PBEsol+U search for the lowest filling of the orbitals (14 atoms, 15 k-points, spin-polarised, light settings): 4 s on 4 vCPUs (AMD EPYC).", "r²SCAN0 relaxation, 2 runs (14 atoms, 32 k-points, spin-polarised): 9.2 min (6 steps) and 18 min (7 steps) on 16 vCPUs.", "r²SCAN single point with band energies, 2 runs (14 atoms, 189 k-points, spin-polarised): 20 s (bands at 40 k-points) and 26 s (bands at 101 k-points) on 16 vCPUs (AMD EPYC).", "r²SCAN0 single point with band energies (14 atoms, 24 k-points, bands at 5 k-points, spin-polarised): 4.6 min on 16 vCPUs (AMD EPYC).", "Together these used 20 vCPU-hours."]}}